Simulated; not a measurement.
{"formula": "VPt2", "space_group": "Immm", "property": "phonon-limited electrical resistivity", "method": {"name": "An attempt at harmonic phonons and their coupling to each spin's electrons by linear response in PBEsol, without spin–orbit coupling", "program": "dft", "known_error": "It leaves out magnons and disorder of the spins, and in our tests it gave 0.24 to 0.79 times the measured resistivities of seven magnets that are ordered at 300 K, and Fe's current a polarisation of 21%, against 77% measured in a film (arXiv:2412.20531)."}, "notes": ["It's in PBEsol since the DFT code's linear response in r²SCAN doesn't take magnets."], "caution": "The crystal's structure or ground state is in some doubt; see the notes after the results.", "structure": {"cell": {"a": 2.73, "b": 3.823, "c": 8.363}, "sites": [["V", "2a", 0, 0, 0], ["Pt", "4i", 0, 0, 0.3383]], "relaxed_in": "r²SCAN", "starting_structure": "a measured one from the Crystallography Open Database"}, "values": {"resistivity_300K_microohm_cm": null}, "ground_state": {"method": "r²SCAN", "program": "dft", "energy_above_hull_meV_per_atom": 0, "magnetic_order": "antiferromagnetic"}, "notes_on_the_results": {"notes": ["No value is given. PBEsol loses its moments, so the response would be of another state than the ground state's. Either state may be the real one.", "The remaining notes are on the crystal's structure and ground state.", "Only some starts reach its moments, and DFT often gives such a metal moments that the real one lacks, so this one's may not be real."]}, "run_times": {"this_property": ["PBEsol single point, 3 runs (6 atoms): from 6 s (5×5×5 k-mesh, spin-polarised) to 19 s (972 k-points, spin-polarised) on 4 vCPUs, summing to 39 s.", "PBEsol relaxation (6 atoms, 8×8×8 k-mesh, 7 steps): 9 s on 16 vCPUs (AMD EPYC).", "Together these used 5.0 vCPU-minutes."]}}